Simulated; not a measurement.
{"formula": "Sm2Ti2O5S2", "space_group": "I4/mmm", "property": "relaxed structure and ground state", "method": {"name": "RPBE", "program": "our DFT code", "in_general": "The crystal is relaxed with density functional theory in our DFT code, a plane-wave PAW code, using RPBE, a GGA functional, with spin. DFT starts from a learned potential's guess (PET-MAD or PET-OMat) where that lies near the starting structure, and from the starting structure too where the guess goes far. A few collinear magnetic orders are tried wherever a moment survives, and the relaxation keeps the starting symmetry unless such an order lowers it. All this is at 0 K, for perfectly ordered crystals, without zero-point energy, spin–orbit coupling, a Hubbard U or long-range dispersion forces.", "caveats": ["Sm's empty 4f level may really lie below the conduction band, and narrow the gap.", "Holding 4f in the core can leave false steps in formation energy against La and Lu, which keep it in the valence. We haven't measured them in RPBE. A frozen 4f shell overstates the lanthanides' contraction. In our r²SCAN tests against measured cells, insulators' volumes were typically 2% too large with Pr or Nd and 1 to 2% too small with Dy to Tm, against 0.5% too large with Y, La or Lu.", "Our PAW files hold the 4f electrons of Sm in the core, as those of a trivalent ion, so its 4f moments and levels are left out unless a method treats that shell by name."]}, "notes": ["Sm is calculated as trivalent, with its 4f electrons held in the core, so their moment and levels are left out. Its PAW file is pslibrary's, regenerated by Quantum ESPRESSO 7.5's atomic code with an added f projector that was set by agreement with VASP.", "Holding 4f in the core can leave false steps in formation energy against La and Lu, which keep it in the valence. We haven't measured them in RPBE. A frozen 4f shell overstates the lanthanides' contraction. In our r²SCAN tests against measured cells, insulators' volumes were typically 2% too large with Pr or Nd and 1 to 2% too small with Dy to Tm, against 0.5% too large with Y, La or Lu. Sm's empty 4f level may really lie below the conduction band, and narrow the gap."], "structure": {"cell": {"a": 3.862, "c": 23.513}, "sites": [["Sm", "4e", 0, 0, 0.3345], ["Ti", "4e", 0, 0, 0.0773], ["O", "2a", 0, 0, 0], ["O", "8g", 0, 0.5, 0.0969], ["S", "4e", 0, 0, 0.2036]], "relaxed_in": "RPBE", "starting_structure": "a measured one from the Crystallography Open Database", "before_relaxation": {"space_group": "I4/mmm", "cell": {"a": 3.819, "c": 22.964}, "sites": [["Sm", "4e", 0, 0, 0.3338], ["Ti", "4e", 0, 0, 0.0781], ["O", "2a", 0, 0, 0], ["O", "8g", 0, 0.5, 0.0975], ["S", "4e", 0, 0, 0.2037]]}}, "values": {"volume_Å3_per_atom": 15.94, "density_g_per_cm3": 5.12, "formation_energy_eV_per_atom": -2.745, "band_gap_eV": 0.93, "least_direct_gap_eV": 0.93, "magnetic_order_without_4f_moments": "none"}, "measured": ["Measured at an unlisted temperature: a = 3.819 Å and c = 22.964 Å (C. R. Acad. Sci. Paris, T. 1, Serie II 2, 93, 1999; COD 1009075). The relaxed volume is 4.7% larger. In the measured cell, the relaxed fractional coordinates put every atom within 0.02 Å of its measured place."], "notes_on_the_results": {"notes": ["Relaxed Sm₂Ti₂O₅S₂: space group I4/mmm, 11 atoms in the primitive cell, 15.94 Å³ per atom, 5.12 g/cm³", "Neighbours: Sm has 4 O at 2.52 Å and 5 S (4 at 2.87 and 1 at 3.08 Å). Ti has 5 O (1 at 1.82 and 4 at 1.99 Å) and 1 S at 2.97 Å [TiO₅S octahedron, uneven bonds, angles 77 to 103°]. O1 has 2 Ti at 1.82 Å (180° apart). O2 has 2 Ti at 1.99 Å (153° apart) and 2 Sm at 2.52 Å. S has 5 Sm (4 at 2.87 and 1 at 3.08 Å) and 1 Ti at 2.97 Å. The shortest Sm–Ti distance is 3.43 Å, Ti–Ti 3.64 Å and Sm–Sm 3.86 Å.", "Formation energy: −2.745 eV per atom, from rhombohedral Sm (space group R-3m), hcp Ti (space group P6_3/mmc), O₂ molecules and orthorhombic S₈ (space group Fddd).", "Magnetism: no moments survive from a start with parallel spins. Sm's 4f moment is left out, since its 4f electrons are held in the core.", "Band gap (RPBE): 0.93 eV, direct, at Γ."]}, "run_times": {"this_calculation": ["Our DFT code, RPBE single point, 2 runs (11 atoms): 9 s (49 k-points, spin-polarised) and 9 s (200 k-points) on 4 vCPUs (Intel Xeon).", "Our DFT code, RPBE relaxation (11 atoms, 128 k-points, 9 steps): 48 s on 4 vCPUs (Intel Xeon).", "Our DFT code, RPBE single point with band energies, 2 runs (11 atoms, 128 k-points): 6 s (bands at 3 k-points) and 18 s (bands at 91 k-points) on 4 vCPUs (Intel Xeon).", "Together these used 6.0 vCPU-minutes."]}}